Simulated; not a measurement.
{"formula": "PdCu4Ag", "space_group": "Cmmm", "property": "orbital make-up of the electronic states", "method": {"name": "r²SCAN, with Löwdin's projections of the states", "program": "our DFT code", "known_error": "In our tests on 61 crystals, our DFT code and VASP agreed within 0.05 eV on a centre and 1 point on a share nine times in ten, but another choice of orbitals often changes a share by 10 to 60% of itself, and typically moves a centre by 0.1 eV, or by 0.3 for an early metal's d and 0.7 for a metal's p."}, "notes": ["Our DFT code projects the states on free atoms' orbitals, made orthogonal by Löwdin's method, and our own script averages over energy, so counts and shares are approximate.", "A shell's centre is the mean energy of the middle 80% of its filled states, over all its element's atoms, and its marks are the means around their 10% and 90% points. Its count includes its share of the bonds, so a formally empty shell has one too.", "Energies are from the Fermi level, and states are counted down to −12 eV. A shell may have gaps between its marks, so its centre is a mean and needn't be a level. Weight in a distant band can pull a mark far out, and the centre too.", "Densities of states are of both spins, and are converged to about 5%, except beside narrow peaks and in dips. Those at the Fermi level are averaged over about 0.1 eV, so beside a steep edge they take in its tail."], "caution": "Some of these results are doubtful; see the notes after them.", "structure": {"cell": {"a": 3.881, "b": 10.372, "c": 3.878}, "sites": [["Pd", "2a", 0, 0, 0], ["Cu", "4i", 0, 0.3237, 0], ["Cu", "4j", 0, 0.1752, 0.5], ["Ag", "2c", 0.5, 0, 0.5]], "relaxed_in": "r²SCAN", "starting_structure": "a calculated one from the Alexandria database"}, "values": {"filled_shells": {"Pd 4d": {"electrons_per_atom": 9.5, "centre_eV": -2.76, "lower_mark_eV": -5.2, "upper_mark_eV": -1.2}, "Cu 3d": {"electrons_per_atom": 9.8, "centre_eV": -2.67, "lower_mark_eV": -4.2, "upper_mark_eV": -1.5}, "Ag 4d": {"electrons_per_atom": 9.8, "centre_eV": -5.07, "lower_mark_eV": -6.0, "upper_mark_eV": -2.6}}, "states_at_the_fermi_level_per_eV_per_atom": 0.28, "mean_states_per_eV_per_atom_in_ranges_from_the_fermi_level": {"−1.5 to 0 eV": 0.73, "−0.3 to 0 eV": 0.3, "0 to 0.3 eV": 0.26, "0 to 1.5 eV": 0.27}, "shares_at_the_fermi_level_percent": {"Cu 3d": 24, "Pd 4d": 11, "Ag 4d": 3, "the rest": 62}, "states_at_the_fermi_level_per_eV_per_atom_of_its_element": {"Pd 4d": 0.19, "Cu 3d": 0.1, "Ag 4d": 0.053}}, "ground_state": {"method": "r²SCAN", "program": "our DFT code", "energy_above_hull_meV_per_atom": 58, "magnetic_order": "none"}, "notes_on_the_results": {"notes": ["Within 1.5 eV of the Fermi level the density of states, per eV and atom and averaged over about 0.1 eV, is highest (2.69) at the lower end of that range. Within 1.5 eV of the Fermi level it is lowest (0.24) at +0.30 eV.", "The rest of the states lies in shells that aren't named, such as most elements' outer s, or in no orbital, as between the atoms. At the Fermi level it is so large that the named shells are a poor description. Most metals' empty p shells aren't projected on, so their neighbours' counts and shares take in part of that weight.", "The remaining notes are on the crystal's structure and ground state.", "The crystal's relaxation moved far from the starting structure."]}, "run_times": {"this_property": ["Our DFT code, r²SCAN single point with density of states (6 atoms, 900 k-points, 5,508-point k-mesh for the density of states): 33 s on 16 vCPUs (Intel Xeon)."]}}